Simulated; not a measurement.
{"formula": "Cs3Dy2ScTe6", "space_group": "C2/m", "property": "refractive index and optical absorption", "method": {"name": "r²SCAN+rVV10 by independent particles, moved to HSE06's gap, without excitons, local fields, phonons or spin–orbit coupling", "program": "our DFT code", "known_error": "We have no test with 4f electrons held in the core, and in our tests on 54 other crystals with direct gaps over 1.2 eV, it missed the refractive index measured below the gap by 3% on average."}, "notes": ["If p, d or f levels of Te form a band edge, spin–orbit coupling mixes them, which can brighten a weak or forbidden transition, though not one that parity forbids, and can shrink the spread between polarisations. The 4f electrons of Dy are held in the core, so every transition from or to them is missing, and the real crystal can absorb light below these onsets.", "The onsets share the error of HSE06's gap. In our tests on six semiconductors with 4f electrons in the core, HSE06's gap was narrower than the measured one, mostly an edge of absorption, by 0.35 eV on average and by up to 0.6.", "The remaining notes are on the crystal's structure and ground state.", "Dy is calculated as trivalent, with its 4f electrons held in the core, so their moment and levels are left out. Its PAW file is pslibrary's, regenerated with an added f projector that was set by agreement with VASP.", "The gap in r²SCAN+rVV10 is typically 20 to 30% too narrow, by our tests.", "With spin–orbit coupling a gap in r²SCAN+rVV10 is usually too narrow, so it needn't be nearer the real one than the gap without.", "The ground state's values with spin–orbit coupling are our DFT code's without it, plus the changes that VASP finds in r²SCAN, since our DFT code can't add it with our PAW files that hold 4f electrons in the core."], "caution": "Some of these results are doubtful; see the notes after them.", "values": {"refractive_index_at_long_wavelengths": 2.51, "electronic_permittivity": 6.29, "refractive_index_at_589_nm": 2.83, "refractive_index_at_589_nm_by_polarisation": {"perpendicular to the ab plane": 2.65, "along b": 2.92, "along a": 2.92}, "birefringence_at_long_wavelengths": 0.129, "birefringence_at_589_nm": 0.264, "abbe_number": null, "onset_of_direct_absorption_at_1_per_μm_eV": 2.58, "onset_above_band_gap_eV": 0.82, "onset_of_direct_absorption_at_10_per_μm_eV": 2.72, "direct_absorption_at_589_nm_per_μm": 0, "efficiency_of_an_ideal_solar_cell_0.5_μm_thick_by_direct_absorption_percent": 7.4}, "structure": {"cell": {"a": 7.679, "b": 13.299, "c": 9.196, "beta": 106.17}, "sites": [["Cs", "2a", 0, 0, 0], ["Cs", "4g", 0, 0.3291, 0], ["Dy", "4h", 0, 0.1662, 0.5], ["Sc", "2d", 0, 0.5, 0.5], ["Te", "4i", 0.2405, 0, 0.6895], ["Te", "8j", 0.2237, 0.3386, 0.6874]], "relaxed_in": "r²SCAN+rVV10", "starting_structure": "a calculated one from the Alexandria database"}, "ground_state": {"method": "r²SCAN+rVV10", "program": "our DFT code", "energy_above_hull_meV_per_atom": 6, "magnetic_order_without_4f_moments": "none"}, "notes_on_the_results": {"notes": ["Every transition is moved up by 0.55 eV, which makes the least direct gap 2.44 eV, as in HSE06. The band gap in HSE06 is 1.76 eV, and without phonons nothing is absorbed between the two.", "The transition across r²SCAN+rVV10's least direct gap, at Γ, is weak: its Kane energy 2|p|²/m is 0.25 eV, as a mean over polarisations. That is summed over the 2 transitions within about 0.03 eV of the lowest. The first transition at that point whose mean Kane energy is 1 eV or more lies 0.18 eV higher.", "Some polarisation reaches 1 per μm at 2.57 eV, and at 2.74 eV all of them do, a spread of 0.17 eV. The first polarisation lies along a and the last perpendicular to the ab plane, 89° apart.", "Up to 9 eV, the mean ε₂, smoothed by 0.1 eV, has peaks of 7.7 at 3.0 eV, 7.1 at 5.2 eV and 7.7 at 6.4 eV.", "The mean index rises by 0.5115 from 656 to 486 nm, for an Abbe number of 3.6, which doesn't count, since the crystal absorbs at or near those wavelengths.", "Sunlight (AM1.5G) offers 20.8 mA/cm² above the band gap of 1.76 eV, of which a film 500 nm thick on a mirror, with no reflection at its front, absorbs 5.6 by direct transitions. With only the radiative loss of a perfect absorber with that gap, a film's efficiency would be 7.4%. With so indirect a gap a real film also absorbs with a phonon's help, as silicon does, and could be far more efficient.", "Spin–orbit coupling, which is left out, narrows the least direct gap by an estimated 0.29 eV, and may move the onsets by as much.", "The remaining notes are on the crystal's structure and ground state.", "The ground state's band edges weren't searched for again with spin–orbit coupling, so its gap with that may be too wide."]}, "run_times": {"this_property": ["Our DFT code, HSE06 single point with band energies (12 atoms, 36 k-points, bands at 6 k-points): 83 s on 32 vCPUs (AMD EPYC).", "Our DFT code, r²SCAN+rVV10 single point with independent-particle optics (12 atoms, 45 k-points, 169 bands, k·p interpolation between the k-points): 3.4 min on 4 vCPUs (Intel Xeon).", "Our DFT code, r²SCAN+rVV10 single point with independent-particle optics (12 atoms, 45 k-points, 1 k-point for the optics, 41 empty bands): 71 s on 4 vCPUs (Intel Xeon).", "Together these used 63 vCPU-minutes."]}}